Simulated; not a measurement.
{"formula": "Cu3InCr8S16", "space_group": "R3m", "property": "band gap", "method": {"name": "HSE06, without phonons or spin–orbit coupling", "program": "dft", "known_error": "In our tests HSE06 left no gap in two magnets that are measured to have one of about 1 eV or more."}, "notes": ["The calculation keeps the crystal's symmetry, so it could miss a gap that needs orbitals or charges to order, or atoms to pair.", "The remaining notes are on the crystal's structure and ground state.", "Without a U, r²SCAN can turn an insulating sulfide or selenide with moments into a metal, as r²SCAN did GaV₄S₈ in our tests, though most such metals had no gap in HSE06 either.", "r²SCAN can give a metal moments that are too large, or that the real one lacks, and can choose the wrong order."], "structure": {"cell": {"a": 7.056, "c": 34.474}, "sites": [["Cu", "3a", 0, 0, 0], ["Cu", "3a", 0, 0, 0.1246], ["Cu", "3a", 0, 0, 0.5004], ["In", "3a", 0, 0, 0.6254], ["Cr", "3a", 0, 0, 0.3149], ["Cr", "3a", 0, 0, 0.8112], ["Cr", "9b", 0.1635, 0.8365, 0.3978], ["Cr", "9b", 0.1636, 0.8364, 0.8929], ["S", "3a", 0, 0, 0.1902], ["S", "3a", 0, 0, 0.4347], ["S", "3a", 0, 0, 0.696], ["S", "3a", 0, 0, 0.9324], ["S", "9b", 0.1472, 0.8528, 0.2677], ["S", "9b", 0.1574, 0.8426, 0.7697], ["S", "9b", 0.1773, 0.8227, 0.0228], ["S", "9b", 0.1771, 0.8229, 0.5209]], "relaxed_in": "r²SCAN", "starting_structure": "a guess, made by putting other elements into another crystal's structure, and relaxing or resizing it with learned potentials"}, "values": {"band_gap_eV": 0.0}, "ground_state": {"method": "r²SCAN", "program": "dft", "energy_above_hull_meV_per_atom": 5, "band_gap_eV": 0.0, "magnetic_order": "ferromagnetic"}, "notes_on_the_results": {"notes": ["It isn't counted as a half-metal in HSE06: the minority spin has a gap of 1.46 eV, but the Fermi level lies at or beyond its lower edge.", "The remaining notes are on the crystal's structure and ground state.", "The ground state's Fermi level lies about 0.3 eV below a gap of about 0.3 eV, with 2 holes between them for every 28 atoms."]}, "run_times": {"this_property": ["HSE06 single point with band energies, 2 runs (28 atoms, 32 k-points, bands at 5 k-points, spin-polarised): 2.6 to 3.1 min each on 32 vCPUs (AMD EPYC).", "PBEsol+U single point, 6 runs (28 atoms, 4 k-points, spin-polarised): 11 to 22 s each on 4 vCPUs (AMD EPYC), summing to 99 s.", "PBEsol+U search for the lowest filling of the orbitals (28 atoms, 4 k-points, spin-polarised, light settings): 16 s on 4 vCPUs (AMD EPYC).", "Together these used 3.2 vCPU-hours."]}}